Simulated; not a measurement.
{"formula": "Mn5Sn(PO4)6", "space_group": "P1", "property": "effective masses", "method": {"name": "r²SCAN+U without spin–orbit coupling or phonons, as the bare bands' conductivity masses, averaged over each edge's carriers at 300 K", "program": "The DFT code and BoltzTraP2 26.3.1"}, "notes": ["A carrier's mass is the harmonic mean over directions.", "The distance to the next band is the least at one k-point, among the states within 0.1 eV of the edge.", "A density-of-states mass is that of one band with both spins which would hold as many carriers.", "The moments are held in their order, which a real crystal may have lost at 300 K. Another order, even of nearly the same energy, can halve or double a heavy mass.", "These masses can depend strongly on the U, and with the same U two codes differed by a quarter in one of our tests. Real carriers in such a crystal may hop as small polarons, which are left out.", "Coordinates of k are in the reciprocal axes of the conventional cell.", "The remaining notes are on the crystal's structure and ground state.", "In our tests on oxides of divalent Mn or Ni, the gap in r²SCAN with a U was mostly too narrow, by up to 1.8 eV.", "r²SCAN+U can choose the wrong magnetic order, or give one to a crystal that really has none.", "With a U, an order of the d orbitals can distort a crystal far more than it really does."], "caution": "Some of these results are doubtful; see the notes after them.", "structure": {"cell": {"a": 8.506, "b": 8.508, "c": 8.564, "alpha": 61.09, "beta": 60.25, "gamma": 60.05}, "sites": [["Mn", "1a", 0, 0, 0], ["Mn", "1a", 0.1367, 0.5736, 0.1392], ["Mn", "1a", 0.2854, 0.1375, 0.2853], ["Mn", "1a", 0.4891, 0.5041, 0.4982], ["Mn", "1a", 0.6387, 0.0837, 0.6319], ["Sn", "1a", 0.7823, 0.6393, 0.7855], ["P", "1a", 0.1011, 0.8254, 0.6783], ["P", "1a", 0.1887, 0.3184, 0.5901], ["P", "1a", 0.3871, 0.8255, 0.0981], ["P", "1a", 0.5993, 0.3037, 0.9029], ["P", "1a", 0.6739, 0.8138, 0.3949], ["P", "1a", 0.8942, 0.3163, 0.1878], ["O", "1a", 0.0262, 0.5073, 0.6133], ["O", "1a", 0.0637, 0.3254, 0.2052], ["O", "1a", 0.0855, 0.8138, 0.8706], ["O", "1a", 0.1413, 0.0029, 0.5155], ["O", "1a", 0.1556, 0.1445, 0.7494], ["O", "1a", 0.2062, 0.3259, 0.3965], ["O", "1a", 0.2188, 0.815, 0.0813], ["O", "1a", 0.2477, 0.6377, 0.6462], ["O", "1a", 0.3278, 0.0082, 0.1378], ["O", "1a", 0.383, 0.3171, 0.5645], ["O", "1a", 0.4015, 0.3203, 0.0693], ["O", "1a", 0.4553, 0.6434, 0.2418], ["O", "1a", 0.5178, 0.0002, 0.3301], ["O", "1a", 0.5476, 0.8465, 0.899], ["O", "1a", 0.5818, 0.2871, 0.7439], ["O", "1a", 0.6195, 0.6384, 0.4772], ["O", "1a", 0.6221, 0.4933, 0.8497], ["O", "1a", 0.6909, 0.8399, 0.5541], ["O", "1a", 0.729, 0.3158, 0.3784], ["O", "1a", 0.7619, 0.1311, 0.9626], ["O", "1a", 0.849, 0.4984, 0.0243], ["O", "1a", 0.8685, 0.7839, 0.2372], ["O", "1a", 0.9001, 0.8455, 0.6961], ["O", "1a", 0.9447, 0.1353, 0.1551]], "relaxed_in": "r²SCAN+U (U = 1.7 eV on Mn)", "starting_structure": "a calculated one from the Materials Project"}, "values": {"electron_mass_mₑ": 5.0, "electron_masses_by_direction_mₑ": {"at 22° from [11−1]": 3.7, "at 21° from the normal to the ac plane": 4.9, "at 16° from c": 7.9}, "electron_density_of_states_mass_mₑ": 2.5, "effective_density_of_conduction_states_at_300_K_per_cm3": 9.7e+19, "conduction_bottom_at": "zone-boundary point k = (0.5, 0.5, 0)", "distance_to_the_next_conduction_band_of_its_spin_eV": 0.09, "distance_to_the_conduction_bottom_of_the_other_spin_eV": 0.45, "hole_mass_mₑ": 2.9, "hole_masses_by_direction_mₑ": {"at 5° from [1−1−1]": 2.0, "at 6° from [1−11]": 3.3, "at 6° from [11−1]": 4.0}, "hole_density_of_states_mass_mₑ": 2.0, "effective_density_of_valence_states_at_300_K_per_cm3": 7.1e+19, "valence_top_at": "zone-boundary point k = (0, 0.5, 0.5)", "distance_to_the_next_valence_band_of_its_spin_eV": 0.3, "distance_to_the_valence_top_of_the_other_spin_eV": 0.55}, "ground_state": {"method": "r²SCAN+U", "program": "dft", "energy_above_hull_meV_per_atom": 42, "magnetic_order": "ferrimagnetic"}, "notes_on_the_results": {"notes": ["The gap of these bands, 0.68 eV, is well under HSE06's, 1.95, but HSE06 can overstate the gaps of such compounds, so either may be the nearer.", "The remaining notes are on the crystal's structure and ground state.", "The crystal's relaxation began in space group R3 with 36 atoms in the primitive cell, and didn't keep that symmetry."], "on_the_method": {"known_error": "We have no test on magnets or on bands as narrow as its electrons', whose masses depend strongly on the functional and the U, and whose real carriers often hop as small polarons."}}, "run_times": {"this_property": ["r²SCAN+U single point with band energies, 5 runs (36 atoms, 120 k-points, spin-polarised): from 2.6 min (bands at 63 k-points) to 7.5 min (bands at 320 k-points) on 16 vCPUs (AMD EPYC), summing to 23 min.", "BoltzTraP2, band interpolation and Boltzmann transport (36 atoms, 5 bands, 374 irreducible k-points): 5 s on 4 vCPUs (AMD EPYC).", "Together these used 6.2 vCPU-hours."]}}